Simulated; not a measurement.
{"formula": "Pd6PtSn12", "space_group": "R-3", "property": "orbital make-up of the electronic states", "method": {"name": "r²SCAN, with Löwdin's projections of the states", "program": "our DFT code", "known_error": "In our tests on 61 crystals, our DFT code and VASP agreed within 0.05 eV on a centre and 1 point on a share nine times in ten, but another choice of orbitals often changes a share by 10 to 60% of itself, and typically moves a centre by 0.1 eV, or by 0.3 for an early metal's d and 0.7 for a metal's p."}, "notes": ["Our DFT code projects the states on free atoms' orbitals, made orthogonal by Löwdin's method, and our own script averages over energy, so counts and shares are approximate.", "A shell's centre is the mean energy of the middle 80% of its filled states, over all its element's atoms, and its marks are the means around their 10% and 90% points. Its count includes its share of the bonds, so a formally empty shell has one too.", "Energies are from the Fermi level, and states are counted down to −12 eV, or −17 for Sn 5s and Sn 5p. A shell may have gaps between its marks, so its centre is a mean and needn't be a level. Weight in a distant band can pull a mark far out, and the centre too.", "Densities of states are of both spins, and are converged to about 5%, except beside narrow peaks and in dips. Those at the Fermi level are averaged over about 0.1 eV, so beside a steep edge they take in its tail.", "The rest of the states lies in shells that aren't named, such as most elements' outer s, or in no orbital, as between the atoms. Most metals' empty p shells aren't projected on, so their neighbours' counts and shares take in part of that weight.", "These states are calculated without spin–orbit coupling, which would split Pt 5d and Sn 5p."], "values": {"filled_shells": {"Pd 4d": {"electrons_per_atom": 9.3, "centre_eV": -3.69, "lower_mark_eV": -5.2, "upper_mark_eV": -2.3}, "Pt 5d": {"electrons_per_atom": 9.0, "centre_eV": -3.79, "lower_mark_eV": -5.5, "upper_mark_eV": -2.3}, "Sn 5s": {"electrons_per_atom": 1.5, "centre_eV": -7.29, "lower_mark_eV": -9.8, "upper_mark_eV": -1.8}, "Sn 5p": {"electrons_per_atom": 2.4, "centre_eV": -3.27, "lower_mark_eV": -7.3, "upper_mark_eV": -0.6}}, "states_at_the_fermi_level_per_eV_per_atom": 0.37, "mean_states_per_eV_per_atom_in_ranges_from_the_fermi_level": {"−1.5 to 0 eV": 0.44, "−0.3 to 0 eV": 0.37, "0 to 0.3 eV": 0.43, "0 to 1.5 eV": 0.39}, "shares_at_the_fermi_level_percent": {"Sn 5p": 65, "Pd 4d": 13, "Sn 5s": 13, "Pt 5d": 2, "the rest": 6}, "states_at_the_fermi_level_per_eV_per_atom_of_its_element": {"Pd 4d": 0.16, "Pt 5d": 0.16, "Sn 5s": 0.075, "Sn 5p": 0.39}}, "structure": {"cell": {"a": 11.852, "c": 11.083}, "sites": [["Pd", "18f", 0.0507, 0.254, 0.6562], ["Pt", "3a", 0, 0, 0], ["Sn", "18f", 0.042, 0.2254, 0.4043], ["Sn", "18f", 0.045, 0.2229, 0.8969]], "relaxed_in": "r²SCAN", "starting_structure": "a calculated one from the Alexandria database"}, "ground_state": {"method": "r²SCAN", "program": "our DFT code", "energy_above_hull_meV_per_atom": 69, "magnetic_order": "none"}, "notes_on_the_results": {"notes": ["Within 1.5 eV of the Fermi level the density of states, per eV and atom and averaged over about 0.1 eV, is highest (0.55) at −1.45 eV. Within 1.5 eV of the Fermi level it is lowest (0.32) at +0.80 eV."]}, "run_times": {"this_property": ["Our DFT code, r²SCAN single point with density of states (19 atoms, 5×5×5 k-mesh, 9×9×9 k-mesh for the density of states): 81 s on 16 vCPUs (Intel Xeon)."]}}